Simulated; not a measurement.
{"formula": "TlTmS2", "space_group": "R-3m", "property": "effective masses", "method": {"name": "r²SCAN+rVV10 without spin–orbit coupling or phonons, as the bare bands' conductivity masses, averaged over each edge's carriers at 300 K", "program": "Our DFT code and BoltzTraP2 26.3.1", "known_error": "We have no test with 4f electrons in the core, and in our tests against HSE06 with spin–orbit coupling, r²SCAN's mean masses were 8% off for the electrons of 12 semiconductors and 13% off for the holes of nine, which were mostly too light."}, "notes": ["A carrier's mass is the harmonic mean over directions.", "The distance to the next band is the least at one k-point, among the states within 0.1 eV of the edge.", "Spin–orbit coupling on its heavy atoms can change the masses markedly.", "Real 4f levels, which are left out, can lie within the gap, and then take the place of a band edge.", "Coordinates of k are in the reciprocal axes of the conventional cell.", "The remaining notes are on the crystal's structure and ground state.", "Tm is calculated as trivalent, with its 4f electrons held in the core, so their moment and levels are left out. Its PAW file is pslibrary's, regenerated with an added f projector that was set by agreement with VASP.", "The gap in r²SCAN+rVV10 is typically 20 to 30% too narrow, by our tests.", "With spin–orbit coupling a gap in r²SCAN+rVV10 is usually too narrow, so it needn't be nearer the real one than the gap without.", "The ground state's values with spin–orbit coupling are our DFT code's without it, plus the changes that VASP finds in r²SCAN, since our DFT code can't add it with our PAW files that hold 4f electrons in the core."], "caution": "The crystal's structure or ground state is in some doubt; see the notes after the results.", "structure": {"cell": {"a": 3.925, "c": 22.396}, "sites": [["Tl", "3a", 0, 0, 0], ["Tm", "3b", 0, 0, 0.5], ["S", "6c", 0, 0, 0.2323]], "relaxed_in": "r²SCAN+rVV10", "starting_structure": "a calculated one from the Materials Project"}, "values": {"electron_mass_mₑ": 0.86, "electron_masses_by_direction_mₑ": {"in the ab plane": 1.0, "along c": 0.66}, "electron_density_of_states_mass_mₑ": 1.9, "effective_density_of_conduction_states_at_300_K_per_cm3": 6.7e+19, "conduction_bottom_at": "zone-boundary point k = (0, 0.5, 1)", "distance_to_the_next_conduction_band_eV": 0.37, "hole_mass_mₑ": 0.36, "hole_masses_by_direction_mₑ": {"in the ab plane": 0.66, "along c": 0.19}, "hole_density_of_states_mass_mₑ": 0.42, "effective_density_of_valence_states_at_300_K_per_cm3": 6.9e+18, "valence_top_at": "zone-boundary point k = (0, 0, 1.5)", "distance_to_the_next_valence_band_eV": 1.01}, "ground_state": {"method": "r²SCAN+rVV10", "program": "our DFT code", "energy_above_hull_meV_per_atom": 0, "magnetic_order_without_4f_moments": "none"}, "notes_on_the_results": {"notes": ["The remaining notes are on the crystal's structure and ground state.", "The ground state's band edges weren't searched for again with spin–orbit coupling, so its gap with that may be too wide."]}, "run_times": {"this_property": ["Our DFT code, r²SCAN+rVV10 single point with band energies, 6 runs (4 atoms, 100 k-points): from 5 s (bands at 320 k-points) to 10 s (bands at 259 k-points) on 4 vCPUs, summing to 43 s.", "BoltzTraP2, band interpolation and Boltzmann transport (4 atoms, 3 bands, 623 irreducible k-points): 31 s on 4 vCPUs (AMD EPYC).", "Together these used 4.9 vCPU-minutes."]}}